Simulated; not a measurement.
{"formula": "C6H5O3N", "space_group": "P2_1", "property": "Bader charges", "method": {"name": "r²SCAN+rVV10, with Bader's analysis of the density", "program": "our DFT code", "known_error": "In our tests on over 100 crystals, our DFT code's and VASP's mean charges of an element differed by 0.01 e in the median, and by about 0.3 e at most, in perchlorates, where our DFT code's match a calculation with all the electrons."}, "notes": ["Sites are numbered by element in the order of the structure's list, and are given only where an element's atoms differ by 0.05 e or more.", "A Bader charge is not an oxidation state: in a salt it's usually smaller, and in an alloy it also counts how the atoms share the space.", "Our own script averages the atoms' charges, and gives any maximum of the density on a bond between two like atoms of a non-metal or metalloid to those atoms.", "The remaining notes are on the crystal's structure and ground state.", "In a crystal of molecules, the gap in r²SCAN+rVV10 was typically 35 to 45% narrower than by G₀W₀ in our tests."], "caution": "The crystal's structure or ground state is in some doubt; see the notes after the results.", "values": {"mean_charges_e": {"C": 0.58, "H": 0.32, "O": -1.24, "N": -1.37}, "charges_of_unlike_sites_e": {"C1": 1.8, "C2": 0.49, "C3": 0.67, "C4": 0.53, "C5": -0.01, "C6": 0.02, "H1": 0.64, "H2": 0.56, "H3": 0.11, "H4": 0.18, "H5": 0.12}, "mean_basin_volumes_Å3": {"C": 8.4, "H": 4.3, "O": 17.2, "N": 12.7}}, "structure": {"cell": {"a": 3.641, "b": 6.818, "c": 11.091, "beta": 96.51}, "sites": [["C", "2a", -0.0051, 0, 0.149], ["C", "2a", 0.1834, 0.3346, 0.7902], ["C", "2a", 0.2548, 0.3454, 0.6688], ["C", "2a", 0.4157, 0.0113, 0.8063], ["C", "2a", 0.4137, 0.1827, 0.6175], ["C", "2a", 0.4925, 0.0166, 0.6865], ["H", "2a", 0.0508, 0.5947, 0.6655], ["H", "2a", 0.1921, 0.1532, 0.9405], ["H", "2a", 0.3831, 0.3892, 0.3501], ["H", "2a", 0.4705, 0.8864, 0.8652], ["H", "2a", 0.4737, 0.1877, 0.5241], ["O", "2a", 0.0454, 0.9789, 0.0407], ["O", "2a", 0.0841, 0.1463, 0.2169], ["O", "2a", 0.1675, 0.5059, 0.6041], ["N", "2a", 0.2668, 0.1687, 0.8528]], "relaxed_in": "r²SCAN+rVV10", "starting_structure": "a measured one from the Crystallography Open Database"}, "ground_state": {"method": "r²SCAN+rVV10", "program": "our DFT code", "energy_above_hull_meV_per_atom": 210, "magnetic_order": "none"}, "notes_on_the_results": {"notes": ["The remaining notes are on the crystal's structure and ground state.", "Its volume ends 5% smaller than in the measured structure from which it began. The calculation leaves out thermal and zero-point expansion.", "Another structure of this formula, in space group P-1, made of separate C₆H₅O₃N molecules whose atoms are bonded differently, lies 35 meV per atom below the crystal."]}, "run_times": {"this_property": ["Our DFT code, r²SCAN+rVV10 single point with Bader charges (30 atoms, 150 k-points): 15 s on 16 vCPUs (AMD EPYC)."]}}